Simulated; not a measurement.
{"formula": "NaFeP2O6F2", "space_group": "P2_1/c", "property": "a calculation that gave no result", "of": {"calculation": "the dielectric response"}, "method": {"name": "the dielectric response, for the crystal as relaxed in r²SCAN+U (U = 2.5 eV on Fe)", "program": "dft"}, "notes": ["Perturbation theory here doesn't take r²SCAN+U with spin. So this calculation moves atoms for the vibrations and the Born charges, and takes the electronic permittivity from HSE06, or failing that from PBEsol. It also repeats the whole in PBEsol, for comparison.", "The remaining notes are on the crystal's structure and ground state.", "In our tests on oxides, the gap in r²SCAN with a U missed measured ones by 0.5 eV on average, and was about as often too wide as too narrow.", "r²SCAN+U can choose the wrong magnetic order, or give one to a crystal that really has none."], "structure": {"cell": {"a": 6.473, "b": 14.155, "c": 6.507, "beta": 95.61}, "sites": [["Na", "4e", 0.1874, 0.0788, 0.0048], ["Fe", "4e", 0.2306, 0.6077, 0.8605], ["P", "4e", 0.2545, 0.1068, 0.5228], ["P", "4e", 0.2726, 0.6541, 0.3648], ["O", "4e", 0.0836, 0.1001, 0.6649], ["O", "4e", 0.1903, 0.596, 0.5366], ["O", "4e", 0.1997, 0.7456, 0.8537], ["O", "4e", 0.2408, 0.0348, 0.349], ["O", "4e", 0.2472, 0.6004, 0.1643], ["O", "4e", 0.4638, 0.1146, 0.6457], ["F", "4e", 0.2173, 0.2025, 0.403], ["F", "4e", 0.4856, 0.1596, 0.0763]], "relaxed_in": "r²SCAN+U (U = 2.5 eV on Fe)", "starting_structure": "a calculated one from the Materials Project"}, "ground_state": {"method": "r²SCAN+U", "program": "dft", "energy_above_hull_meV_per_atom": 0, "magnetic_order": "antiferromagnetic"}, "notes_on_the_results": {"notes": ["It was stopped before it finished."]}, "run_times": {"this_calculation": ["r²SCAN+U finite-difference Γ-point phonons with their ground state, unfinished (96 atoms, 16 k-points, spin-polarised): 8.9 h on 16 vCPUs (Intel Xeon)."]}}